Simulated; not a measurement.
{"material": "amorphous In₈₉Hf₁₁ oxide", "family": "amorphous oxide semiconductors", "design": {"base": "In", "second": "Hf", "second_percent": 11, "third": null, "third_percent": 0, "fourth": null, "fourth_percent": 0}, "nominal_atomic_percent": {"Hf": 4.31, "In": 34.83, "O": 60.86}, "method": "One cell of this glass, which learned potentials quenched from the melt and DFT then relaxed. One cell's values scatter about the glass's. Springs kept the hot anions from pairing. So fast a quench leaves more disorder than a real glass has, and the composition may really crystallise or unmix. VASP then calculated the cells in r²SCAN+rVV10 at one k-point, without spin. A cell counts as relaxed if no force is over 0.15 eV/Å. A learned potential proposes how the ions follow a strain or a field, and directions in which it slides are pinned. That can leave one cell's modulus a fifth too high. The moduli are Voigt's averages, an upper bound. Neighbours are counted within 1.32 times the cation's usual distance to its three nearest anions, and their means are over the cations. The mean bond length averages each kind of bond's median. The formation energy is from the elements' crystals and molecules, whose runs had their own cutoff and k-meshes, with no correction. The electrons' responses are plain r²SCAN's. The spectrum is of independent electrons on a finer mesh, with the empty bands raised by HSE06's shift. Tauc's line is fitted where α is 30,000 to 200,000 per cm, and no gap is given where it ends well below the cells' lowest transitions. The index is at 633 nm, from ε∞ in a finite field, with that spectrum's dispersion.", "check_against_measurements": {"summary": "Against measurements on dense films and bulk glasses of oxides and oxynitrides, this method's mean error, and its root-mean-square error in a change, were: density 1% low and 5% (45 cases); Young's modulus 18% low and 21% (29 cases); index 1% high and 3% (34 cases); dielectric constant κ 3% low and 37% (76 cases); Tauc gap 13% low and 23% (31 cases, and 1 with no value). Over amorphous materials of all sorts, they were 1% high and 2% for 50 bond lengths, and 1% high and 13% for 53 coordination numbers. No formation energy or thermal conductivity was compared.", "properties": {"density": {"bar": "met", "least_change_taken_as_resolved": "12%"}, "Young's modulus": {"bar": "missed, with an error in a change of 21% (23% among films), against a bar of 11% and 64% for predicting no change", "least_change_taken_as_resolved": "26%"}, "refractive index": {"bar": "missed, with an error in a change of 4.1% among films, against a bar of 3.5% and 19% for predicting no change", "least_change_taken_as_resolved": "7%"}, "dielectric constant κ": {"bar": "missed, with an error in a change of 37% (45% among films), against a bar of 15% and 90% for predicting no change", "least_change_taken_as_resolved": "57%"}, "mean bond length": {"bar": "missed, with an error in a change of 2.7% among films, against a bar of 2% and 22% for predicting no change", "least_change_taken_as_resolved": "4%"}, "mean coordination number": {"bar": "missed, with an error in a change of 13% (15% among films), against a bar of 10% and 69% for predicting no change", "least_change_taken_as_resolved": "17%"}}}, "atoms_in_the_cell": {"Hf": 4, "In": 34, "O": 59}, "density_g_per_cm3": 7.083, "youngs_modulus_gpa": 109.797, "mean_coordination": 5.658, "mean_bond_length_angstrom": 2.15, "formation_energy_ev_per_atom": -2.005, "bulk_modulus_gpa": 90.419, "shear_modulus_gpa": 42.307, "failures": [], "structure_from_the_learned_potential": {"cubic_cell_side_angstrom": 10.947, "positions_angstrom": {"Hf": [[0.215, 9.714, 9.364], [8.275, 7.504, 9.064], [1.459, 6.174, 2.312], [6.666, 9.976, 3.803]], "In": [[7.298, 0.346, 10.011], [3.234, 8.612, 3.383], [7.498, 5.37, 0.457], [9.265, 1.417, 7.592], [0.698, 3.176, 5.128], [7.059, 3.845, 5.015], [9.549, 8.346, 1.802], [0.912, 10.294, 1.671], [4.1, 4.088, 7.069], [1.987, 5.956, 9.207], [4.19, 3.979, 3.877], [1.04, 2.674, 8.95], [4.406, 2.598, 10.092], [3.138, 9.813, 7.254], [1.762, 6.266, 5.802], [2.939, 0.707, 4.589], [2.895, 8.49, 10.619], [6.347, 8.367, 0.692], [1.687, 2.842, 1.762], [7.021, 3.78, 8.712], [9.798, 1.864, 0.197], [4.589, 5.461, 0.758], [10.326, 5.146, 10.688], [0.404, 9.928, 5.626], [9.639, 4.6, 3.118], [5.085, 7.062, 8.423], [5.679, 1.116, 6.732], [9.518, 7.027, 5.275], [9.844, 0.861, 3.745], [7.851, 9.542, 6.754], [3.959, 0.155, 1.128], [6.476, 6.844, 3.917], [9.73, 4.692, 7.348], [6.715, 1.712, 2.086]], "O": [[0.367, 7.875, 5.736], [3.209, 4.813, 2.081], [8.377, 2.256, 9.466], [0.779, 4.257, 3.025], [5.225, 8.467, 3.74], [2.588, 4.149, 5.574], [3.059, 1.98, 0.519], [3.089, 6.238, 7.412], [9.489, 9.078, 8.474], [9.028, 6.626, 7.298], [7.377, 0.361, 7.879], [2.899, 3.61, 8.873], [9.094, 6.927, 0.19], [5.417, 5.359, 4.875], [1.248, 5.785, 0.361], [5.377, 0.211, 2.773], [5.669, 5.158, 7.87], [10.853, 5.176, 5.575], [5.846, 4.043, 10.8], [7.904, 8.374, 4.923], [0.097, 1.343, 1.934], [1.234, 7.954, 9.408], [0.838, 1.047, 4.859], [5.584, 1.052, 0.063], [1.154, 10.222, 7.613], [10.397, 9.584, 0.367], [10.724, 0.915, 9.337], [2.993, 2.371, 3.407], [2.601, 9.563, 5.218], [0.304, 4.861, 8.776], [10.859, 2.751, 7.159], [3.617, 0.782, 6.593], [7.526, 9.268, 10.233], [2.042, 10.396, 10.762], [0.42, 3.206, 10.909], [1.934, 8.098, 1.727], [10.537, 9.775, 3.332], [2.686, 10.584, 2.744], [8.189, 5.579, 4.304], [8.088, 3.373, 6.843], [8.199, 0.868, 0.934], [8.501, 5.151, 9.394], [6.169, 6.365, 1.811], [6.126, 10.341, 5.697], [9.576, 2.901, 4.317], [7.585, 8.746, 2.335], [7.807, 0.69, 3.674], [10.433, 6.663, 2.837], [4.095, 8.892, 8.752], [4.454, 9.048, 0.947], [5.406, 2.458, 8.317], [6.27, 3.465, 3.016], [9.012, 4.123, 1.178], [2.564, 6.699, 3.959], [5.271, 2.84, 5.609], [3.751, 6.536, 10.195], [9.459, 10.86, 6.05], [6.492, 6.832, 10.148], [6.83, 8.056, 7.782]]}}, "structure_relaxed_by_dft": {"cubic_cell_side_angstrom": 10.925, "positions_angstrom": {"Hf": [[0.206, 9.703, 9.325], [8.249, 7.471, 9.053], [1.453, 6.163, 2.308], [6.65, 9.946, 3.802]], "In": [[7.292, 0.319, 9.994], [3.238, 8.614, 3.345], [7.476, 5.34, 0.475], [9.251, 1.421, 7.574], [0.705, 3.183, 5.127], [7.122, 3.747, 4.961], [9.528, 8.332, 1.792], [0.886, 10.299, 1.669], [4.141, 4.089, 7.015], [1.999, 5.928, 9.168], [4.209, 3.973, 3.852], [1.056, 2.663, 8.927], [4.393, 2.595, 10.057], [3.139, 9.797, 7.237], [1.786, 6.269, 5.781], [2.965, 0.722, 4.569], [2.86, 8.469, 10.607], [6.318, 8.336, 0.717], [1.684, 2.843, 1.754], [7.01, 3.768, 8.705], [9.765, 1.874, 0.209], [4.574, 5.46, 0.762], [10.311, 5.131, 10.659], [0.421, 9.92, 5.589], [9.611, 4.588, 3.1], [5.061, 7.057, 8.42], [5.68, 1.098, 6.722], [9.52, 7.015, 5.233], [9.796, 0.871, 3.765], [7.857, 9.508, 6.751], [3.934, 0.148, 1.112], [6.451, 6.802, 3.96], [9.712, 4.692, 7.326], [6.677, 1.694, 2.065]], "O": [[0.386, 7.868, 5.718], [3.188, 4.809, 2.077], [8.358, 2.256, 9.466], [0.767, 4.243, 3.035], [5.219, 8.436, 3.749], [2.603, 4.149, 5.558], [3.042, 1.978, 0.496], [3.114, 6.268, 7.387], [9.45, 9.064, 8.459], [9.023, 6.635, 7.273], [7.373, 0.352, 7.869], [2.903, 3.639, 8.841], [9.064, 6.904, 0.199], [5.413, 5.31, 4.912], [1.25, 5.769, 0.358], [5.333, 0.203, 2.78], [5.667, 5.15, 7.887], [10.849, 5.175, 5.566], [5.826, 4.02, 10.795], [7.891, 8.349, 4.909], [0.07, 1.365, 1.95], [1.216, 7.927, 9.375], [0.846, 1.074, 4.832], [5.56, 1.026, 0.041], [1.156, 10.219, 7.586], [10.369, 9.568, 0.348], [10.69, 0.911, 9.316], [3.018, 2.372, 3.371], [2.617, 9.555, 5.201], [0.304, 4.855, 8.751], [10.855, 2.747, 7.14], [3.609, 0.8, 6.591], [7.5, 9.221, 10.22], [2.036, 10.391, 10.734], [0.428, 3.197, 10.877], [1.879, 8.091, 1.72], [10.501, 9.763, 3.333], [2.659, 10.581, 2.73], [8.171, 5.556, 4.301], [8.082, 3.347, 6.849], [8.178, 0.842, 0.941], [8.493, 5.152, 9.369], [6.156, 6.347, 1.841], [6.112, 10.293, 5.705], [9.475, 2.917, 4.335], [7.575, 8.772, 2.323], [7.753, 0.723, 3.698], [10.401, 6.65, 2.851], [4.081, 8.9, 8.762], [4.412, 8.995, 0.992], [5.394, 2.448, 8.291], [6.267, 3.472, 2.97], [8.996, 4.081, 1.167], [2.577, 6.698, 3.933], [5.309, 2.793, 5.565], [3.739, 6.532, 10.178], [9.449, 10.852, 6.02], [6.47, 6.802, 10.143], [6.801, 8.031, 7.772]]}}, "run_times": ["melt and quench on the learned potential PET-MAD-S 1.6 (with VASP's single points, to correct its pressure), 6 runs (97 to 102 atoms): 3,311 to 5,520 s each on 16 vCPUs (AMD EPYC, Intel Xeon).", "r²SCAN+rVV10 relaxation in VASP, 6 runs (97 to 102 atoms): 625 to 3,268 s each on 16 vCPUs (AMD EPYC, Intel Xeon).", "r²SCAN response to a field in VASP, 3 runs (97 to 102 atoms): 2,709 to 3,236 s each on 16 vCPUs (AMD EPYC, Intel Xeon).", "r²SCAN+rVV10 force constants in VASP, 3 runs (97 to 102 atoms): 869 to 1,569 s each on 16 vCPUs (AMD EPYC).", "r²SCAN+rVV10 elastic constants in VASP, 5 runs (97 to 102 atoms): 1,601 to 3,646 s each on 16 vCPUs (AMD EPYC, Intel Xeon).", "HSE06 levels in VASP, 3 runs (97 to 102 atoms): 252 to 778 s each on 16 vCPUs (AMD EPYC).", "r²SCAN optical spectrum in VASP, 3 runs (97 to 102 atoms): 2,220 to 2,858 s each on 16 vCPUs (AMD EPYC)."]}